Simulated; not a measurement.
{"formula": "Ba3Sn2", "space_group": "P4_32_12", "property": "Raman spectrum", "method": {"name": "harmonic modes at Γ, from force constants, Born charges and Raman tensors by perturbation theory in r²SCAN, with Placzek's formula for a powder's areas at 532 nm and 300 K, off resonance", "program": "The DFT code, with our own scripts for the modes, their symmetries and their areas", "known_error": "In our tests on 40 insulators, half of 110 measured Raman lines were met within 1.4%, and nine in ten within 7%; the line of largest area was the one that is measured strongest in 8 of 10 crystals (whose spectra we took from memory), and no efficiency was set against a measured one."}, "notes": ["Strongest means of largest area. Widths aren't calculated, and a narrow line may stand taller.", "Polar modes are given at their transverse frequencies, with only the Raman area that is scattered within about 15 cm⁻¹ of those. Their longitudinal and oblique waves scatter at other frequencies, and are left out of the lines, the total and the shares.", "Stability away from Γ wasn't calculated.", "The values leave out spin–orbit coupling."], "caution": "Some of these results are doubtful; see the notes after them.", "structure": {"cell": {"a": 6.68, "c": 18.021}, "sites": [["Ba", "4a", 0.1765, 0.1765, 0], ["Ba", "8b", 0.0834, 0.3411, 0.386], ["Sn", "8b", 0.0851, 0.1723, 0.7974]], "relaxed_in": "r²SCAN", "starting_structure": "a calculated one from the Materials Project"}, "values": {"lines_allowed_by_symmetry": 36, "strongest_line_cm-1": 82, "strongest_line_percent_of_area": 27, "strongest_line_efficiency_1e-9_per_cm_per_sr": 32000, "total_efficiency_1e-9_per_cm_per_sr": 120000, "lines": [{"frequency_cm-1": 32, "symmetry": "B2", "area_percent_of_strongest": null, "kinetic_energy_and_motion": "Ba 59%, Sn 41%"}, {"frequency_cm-1": 35, "symmetry": "B1", "area_percent_of_strongest": null, "kinetic_energy_and_motion": "Ba 75%, Sn 25%"}, {"frequency_cm-1": 35, "symmetry": "A1", "area_percent_of_strongest": null, "kinetic_energy_and_motion": "Ba 82%, Sn 18%"}, {"frequency_cm-1": 49, "symmetry": "E", "area_percent_of_strongest": null, "kinetic_energy_and_motion": "Ba 93%"}, {"frequency_cm-1": 51, "symmetry": "E", "area_percent_of_strongest": 4, "kinetic_energy_and_motion": "Ba 84%, Sn 16%"}, {"frequency_cm-1": 52, "symmetry": "B1", "area_percent_of_strongest": 10, "kinetic_energy_and_motion": "Ba 97%"}, {"frequency_cm-1": 54, "symmetry": "E", "area_percent_of_strongest": 1, "kinetic_energy_and_motion": "Ba 73%, Sn 27%"}, {"frequency_cm-1": 56, "symmetry": "A1", "area_percent_of_strongest": 26, "kinetic_energy_and_motion": "Ba 87%"}, {"frequency_cm-1": 59, "symmetry": "B1", "area_percent_of_strongest": 1, "kinetic_energy_and_motion": "Ba 69%, Sn 31%"}, {"frequency_cm-1": 60, "symmetry": "E", "area_percent_of_strongest": 5, "kinetic_energy_and_motion": "Sn 63%, Ba 37%"}, {"frequency_cm-1": 61, "symmetry": "B1", "area_percent_of_strongest": 2, "kinetic_energy_and_motion": "Ba 67%, Sn 33%"}, {"frequency_cm-1": 63, "symmetry": "B2", "area_percent_of_strongest": "<1", "kinetic_energy_and_motion": "Ba 91%"}, {"frequency_cm-1": 63, "symmetry": "E", "area_percent_of_strongest": "<1", "kinetic_energy_and_motion": "Ba 85%"}, {"frequency_cm-1": 67, "symmetry": "A1", "area_percent_of_strongest": 51, "kinetic_energy_and_motion": "Ba 79%, Sn 21%"}, {"frequency_cm-1": 70, "symmetry": "E", "area_percent_of_strongest": 2, "kinetic_energy_and_motion": "Ba 67%, Sn 33%"}, {"frequency_cm-1": 70, "symmetry": "B1", "area_percent_of_strongest": 11, "kinetic_energy_and_motion": "Ba 60%, Sn 40%"}, {"frequency_cm-1": 71, "symmetry": "A1", "area_percent_of_strongest": 12, "kinetic_energy_and_motion": "Ba 55%, Sn 45%"}, {"frequency_cm-1": 72, "symmetry": "E", "area_percent_of_strongest": 3, "kinetic_energy_and_motion": "Ba 58%, Sn 42%"}, {"frequency_cm-1": 75, "symmetry": "B2", "area_percent_of_strongest": "<1", "kinetic_energy_and_motion": "Sn 80%, Ba 20%"}, {"frequency_cm-1": 77, "symmetry": "E", "area_percent_of_strongest": 4, "kinetic_energy_and_motion": "Sn 55%, Ba 45%"}, {"frequency_cm-1": 82, "symmetry": "E", "area_percent_of_strongest": 1, "kinetic_energy_and_motion": "Ba 84%, Sn 16%"}, {"frequency_cm-1": 82, "symmetry": "B2", "area_percent_of_strongest": 8, "kinetic_energy_and_motion": "Ba 85%"}, {"frequency_cm-1": 82, "symmetry": "A1", "area_percent_of_strongest": 100, "kinetic_energy_and_motion": "Sn 69%, Ba 31%"}, {"frequency_cm-1": 85, "symmetry": "B1", "area_percent_of_strongest": 5, "kinetic_energy_and_motion": "Ba 59%, Sn 41%"}, {"frequency_cm-1": 85, "symmetry": "E", "area_percent_of_strongest": 2, "kinetic_energy_and_motion": "Sn 52%, Ba 48%"}, {"frequency_cm-1": 88, "symmetry": "B1", "area_percent_of_strongest": "<1", "kinetic_energy_and_motion": "Sn 93%"}, {"frequency_cm-1": 89, "symmetry": "B2", "area_percent_of_strongest": 14, "kinetic_energy_and_motion": "Ba 93%"}, {"frequency_cm-1": 99, "symmetry": "E", "area_percent_of_strongest": 8, "kinetic_energy_and_motion": "Sn 64%, Ba 36%"}, {"frequency_cm-1": 102, "symmetry": "A1", "area_percent_of_strongest": 2, "kinetic_energy_and_motion": "Ba 59%, Sn 41%"}, {"frequency_cm-1": 104, "symmetry": "B2", "area_percent_of_strongest": 33, "kinetic_energy_and_motion": "Sn 57%, Ba 43%"}, {"frequency_cm-1": 105, "symmetry": "E", "area_percent_of_strongest": 2, "kinetic_energy_and_motion": "Ba 59%, Sn 41%"}, {"frequency_cm-1": 108, "symmetry": "E", "area_percent_of_strongest": 6, "kinetic_energy_and_motion": "Ba 55%, Sn 45%"}, {"frequency_cm-1": 109, "symmetry": "B1", "area_percent_of_strongest": "<1", "kinetic_energy_and_motion": "Ba 66%, Sn 34%"}, {"frequency_cm-1": 140, "symmetry": "B2", "area_percent_of_strongest": 10, "kinetic_energy_and_motion": "Sn 91%"}, {"frequency_cm-1": 142, "symmetry": "E", "area_percent_of_strongest": 37, "kinetic_energy_and_motion": "Sn 89%"}, {"frequency_cm-1": 143, "symmetry": "A1", "area_percent_of_strongest": 13, "kinetic_energy_and_motion": "Sn 93%"}], "optical_modes_by_where_symmetry_allows_them": {"Raman": "7A1 + 8B1 + 7B2", "infrared": "7A2", "Raman and infrared": "14E"}, "mean_electronic_permittivity": 18.8}, "ground_state": {"method": "r²SCAN", "program": "dft", "energy_above_hull_meV_per_atom": 0, "magnetic_order": "none"}, "notes_on_the_results": {"notes": ["Its lines under 50 cm⁻¹ aren't counted among the strongest, in the shares or in the efficiencies. They lie close to the laser's own line, and their areas go nearly as the inverse square of an unsure frequency. As calculated, and in percent of the strongest line above 50 cm⁻¹, those areas are 13 at 32, 22 at 35, 4 at 35 and under 1 at 49 cm⁻¹.", "For the three strongest lines above 50 cm⁻¹, the sites with at least 15% of the kinetic energy are: Sn (69%) and Ba1 (29%) in the A1 line at 82 cm⁻¹; Ba2 (64%), Sn (21%) and Ba1 (16%) in the A1 line at 67 cm⁻¹; Sn (89%) in the E line at 142 cm⁻¹. An element's sites are numbered in the structure's order.", "With a least direct gap of only 0.78 eV in r²SCAN, the Raman strengths are rough, and in our test a gap of 1.2 eV gave ZnO the wrong strongest line. They grow fast as a gap narrows, so any error in the gap shows in them, and a laser of 2.33 eV that is near the real gap, or above it, gives other strengths, by resonance.", "The remaining notes are on the crystal's structure and ground state.", "At its size, the gap in r²SCAN is typically 20 to 40% too narrow, by our tests, and can be under half the real one."]}, "run_times": {"this_property": ["r²SCAN DFPT Γ-point phonons, permittivity and Born charges with their ground state (20 atoms, 50 k-points, further k-points of its own for the field's response): 5.9 min on 16 vCPUs (AMD EPYC).", "r²SCAN DFPT Raman tensors and χ⁽²⁾ with their ground state (20 atoms, 32 k-points, 147-point k-mesh for the density and further k-points of its own for the field's response): 26 min on 16 vCPUs (Intel Xeon).", "Together these used 8.5 vCPU-hours."]}}